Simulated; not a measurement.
{"formula": "Pd2Pt3Cu2", "space_group": "C2/m", "property": "plasma frequency and Fermi velocity", "method": {"name": "r²SCAN", "program": "The DFT code and BoltzTraP2 26.3.1", "known_error": "In our tests on 28 metals, its plasma frequencies missed the measured ones by 13% in the median and were mostly too high, most of all in the magnets Fe and FeSn, at 1.7 and 2.6 times the measured."}, "notes": ["The sums over the Fermi surface are at 300 K, without spin–orbit coupling. The plasma frequency is Drude's, unscreened. All electrons are taken to have one mean free path λ, which isn't calculated. Correlations that make electrons heavier are left out."], "caution": "Some of these results are doubtful; see the notes after them.", "structure": {"cell": {"a": 12.646, "b": 2.7, "c": 6.649, "beta": 118.34}, "sites": [["Pd", "4i", 0.363, 0, 0.1743], ["Pt", "2a", 0, 0, 0], ["Pt", "4i", 0.2972, 0, 0.711], ["Cu", "4i", 0.0711, 0, 0.4326]], "relaxed_in": "r²SCAN", "starting_structure": "a calculated one from the Alexandria database"}, "values": {"plasma_frequency_eV": 4.55, "rms_fermi_velocity_1e5_m_per_s": 3.56, "resistivity_times_mean_free_path_1e-16_ohm_m2": 9.87, "lowest_plasma_frequency_eV": 3.29, "highest_plasma_frequency_eV": 6.19, "resistivity_times_mean_free_path_along_best_axis_1e-16_ohm_m2": 5.72, "resistivity_times_mean_free_path_along_worst_axis_1e-16_ohm_m2": 16.8}, "ground_state": {"method": "r²SCAN", "program": "dft", "energy_above_hull_meV_per_atom": 61, "magnetic_order": "none"}, "notes_on_the_results": {"notes": ["The plasma frequency is 6.19 eV along b, 3.62 at 2° from the normal to the ab plane and 3.29 at 2° from a, with a root mean square of 4.55. On their own k-mesh, these sums have 0.89 states per eV and atom at the Fermi level.", "The resistivity times λ is 5.72 × 10⁻¹⁶ Ω m² along b, 14.4 at 15° from c and 16.8 at 15° from the normal to the bc plane, with a harmonic mean of 9.87.", "A check of the slopes at some points suggests that the interpolation makes the plasma frequency about 4% too low.", "The remaining notes are on the crystal's structure and ground state.", "The crystal's relaxation began in space group P-1 with 7 atoms in the primitive cell, and ended within 0.03 Å of the higher symmetry of space group C2/m.", "Another structure of this formula, one from Alexandria in space group C2/m too but with its atoms arranged differently, lies 41 meV per atom below the crystal."]}, "run_times": {"this_property": ["r²SCAN single point with band energies, 16 runs (7 atoms, 432 k-points): from 9 s to 34 s (both of those: bands at 1,019 k-points) on 16 vCPUs, summing to 6.0 min.", "BoltzTraP2, band interpolation and Boltzmann transport, 3 runs (7 atoms): from 18 s (9 bands, 379 irreducible k-points) to 53 s (10 bands, 2,858 irreducible k-points) on 4 vCPUs (AMD EPYC), summing to 90 s.", "BoltzTraP2, band interpolation and Boltzmann transport (7 atoms, 10 bands, 8,152 irreducible k-points): 2.6 min on 32 vCPUs (AMD EPYC).", "Together these used 3.1 vCPU-hours."]}}